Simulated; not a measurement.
{"formula": "Ba2OSe", "space_group": "P4/nmm", "property": "Seebeck coefficient against doping and temperature", "of": {"carriers": "electrons"}, "method": {"name": "Boltzmann equation at a constant relaxation time, on r²SCAN's bands with spin–orbit coupling and without rVV10", "program": "The DFT code and BoltzTraP2 26.3.1", "known_error": "In our only tests with gaps over 1 eV in r²SCAN, on three oxides and TiCoSb, whose gaps reach 2.2 eV, it fell short of all 14 measured coefficients, typically by a third. Our checks add no k-points between the lines that a note describes, so a value can occasionally be off by several times what they show, above all where many bands cross near an edge, as in a supercell."}, "notes": ["Each mass is that of one parabolic band with as many electrons and the same conductivity or Seebeck coefficient.", "The values without an axis are for grains of all orientations side by side.", "While one sign of carrier conducts, the coefficient depends on how the relaxation time changes with energy, and not on its length. The second set of values has scattering in proportion to the density of states, which in doped crystals missed measurements by more, nearly always falling short, and sometimes had the wrong sign.", "The highest power factor is sought among the dopings of 10¹⁷ to 10²¹ per cm³ that give the coefficient the carriers' own sign, and leave the Fermi level within 0.5 eV of the gap.", "Doping only moves the Fermi level in the static crystal's bands, which is crude at 10²¹ per cm³. Phonon drag and polarons are left out, and whether the crystal can be so doped or so heated isn't calculated.", "The remaining notes are on the crystal's structure and ground state.", "The gap in r²SCAN+rVV10 is typically 20 to 30% too narrow, by our tests."], "caution": "Some of these results are doubtful; see the notes after them.", "values": {"net_doping_per_cm3": [1e+18, 1e+19, 1e+20, 1e+21], "seebeck_coefficient_microvolt_per_K": {"300 K": [-409, -218, -73, null], "600 K": [-500, -305, -130, null], "900 K": [-554, -357, -172, null]}, "seebeck_coefficient_with_scattering_by_density_of_states_microvolt_per_K": {"300 K": [-362, -174, -41, null], "600 K": [-449, -254, -89, null], "900 K": [-502, -306, -128, null]}, "seebeck_coefficient_by_axis_microvolt_per_K": {"a": {"300 K": [-410, -219, -75, null], "600 K": [-504, -308, -135, null], "900 K": [-559, -362, -177, null]}, "c": {"300 K": [-403, -211, -56, null], "600 K": [-477, -280, -91, null], "900 K": [-512, -314, -118, null]}}, "conductivity_over_relaxation_time_1e18_per_ohm_m_s": {"300 K": [0.06, 0.59, 5.6, null], "600 K": [0.057, 0.56, 5.3, null], "900 K": [0.054, 0.53, 5.1, null]}, "conductivity_over_relaxation_time_by_axis_1e18_per_ohm_m_s": {"a": {"300 K": [0.077, 0.76, 7.3, null], "600 K": [0.074, 0.74, 7.1, null], "900 K": [0.072, 0.71, 6.9, null]}, "c": {"300 K": [0.025, 0.25, 2.1, null], "600 K": [0.022, 0.21, 1.7, null], "900 K": [0.018, 0.17, 1.4, null]}}, "fermi_level_above_the_conduction_band_bottom_eV": {"300 K": [-0.06, 0.01, 0.14, null], "600 K": [-0.17, -0.05, 0.12, null], "900 K": [-0.31, -0.12, 0.09, null]}, "conductivity_mass_in_electron_masses": {"300 K": [0.47, 0.48, 0.51, null], "600 K": [0.5, 0.5, 0.53, null], "900 K": [0.53, 0.53, 0.55, null]}, "seebeck_mass_in_electron_masses": {"300 K": [0.52, 0.52, 0.54, null], "600 K": [0.53, 0.53, 0.54, null], "900 K": [0.53, 0.53, 0.54, null]}, "highest_power_factor_over_relaxation_time_1e10_W_per_m_K2_s": {"300 K": 3.3, "600 K": 9.0, "900 K": 15}, "doping_at_that_power_factor_per_cm3": {"300 K": 3e+19, "600 K": 9e+19, "900 K": 1e+20}, "seebeck_coefficient_at_that_power_factor_microvolt_per_K": {"300 K": -130, "600 K": -140, "900 K": -147}, "gap_of_these_bands_eV": 2.4}, "structure": {"origin_choice": 2, "cell": {"a": 4.903, "c": 9.677}, "sites": [["Ba", "2a", 0.75, 0.25, 0], ["Ba", "2c", 0.25, 0.25, 0.3445], ["O", "2c", 0.25, 0.25, 0.0948], ["Se", "2c", 0.25, 0.25, 0.6996]], "relaxed_in": "r²SCAN+rVV10", "starting_structure": "a calculated one from the Alexandria database"}, "ground_state": {"method": "r²SCAN+rVV10", "program": "dft", "energy_above_hull_meV_per_atom": 29, "magnetic_order": "none"}, "notes_on_the_results": {"notes": ["The bands have a gap of 2.40 eV, against a gap of 2.46 eV without spin–orbit coupling.", "Within 0.3 eV of their bottom, the conduction bands have minima at Γ (one valley).", "The sums count the calculated bands' states within 1.2 eV of the band edges, with BoltzTraP2's limit on the Fermi function's argument (fd._FD_XMAX) set to 60. For the second set, our script finds the mean squared velocity at each energy in bins of 0.005 meV, on up to eight randomly shifted k-meshes.", "BoltzTraP2 interpolated the bands from 570 k-points that symmetry leaves distinct, and misses further points near the edges by about 1 meV. The crystal's lattice planes lie up to 9.7 Å apart, so each k-point near a band edge was put on a line of 12 across the zone, at right angles to those planes. As a check, the sums were repeated with lines of half as many, and with a Fourier series that is smoother from one line to the next, each time with other random shifts. That changes the given tables of Seebeck coefficients and conductivities by 1% or less, with a coefficient's size taken as at least 86 μV/K and at most 500.", "A null Seebeck coefficient at one doping is where the Fermi level would lie over 0.5 eV beyond the gap, which wasn't calculated."]}, "run_times": {"this_property": ["r²SCAN single point, 2 runs (8 atoms): 8 s (75 k-points) and 12 s (192 k-points) on 4 vCPUs (AMD EPYC).", "r²SCAN single point with band energies, 2 runs (8 atoms, 75 k-points): 10 s (bands at 10 k-points) and 14 s (bands at 46 k-points) on 4 vCPUs (AMD EPYC).", "r²SCAN+SOC single point with band energies, 3 runs (8 atoms, 75 k-points): from 8 s (bands at 30 k-points) to 32 s (bands at 70 k-points) on 16 vCPUs, summing to 63 s.", "r²SCAN+SOC single point with band energies, 2 runs (8 atoms, 75 k-points, bands at 206 k-points): 4.1 to 5.0 min each on 4 vCPUs (Intel Xeon).", "BoltzTraP2, band interpolation and Boltzmann transport, 3 runs (8 atoms, 13 bands): from 13 s (417 irreducible k-points) to 17 s (570 irreducible k-points) on 4 vCPUs (AMD EPYC), summing to 46 s.", "BoltzTraP2, band interpolation and search for valleys (8 atoms, 13 bands, 164 irreducible k-points): 3 s on 4 vCPUs (AMD EPYC).", "Together these used 60 vCPU-minutes."]}}